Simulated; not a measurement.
{"series": "Responses to fields and strains: Fluorite oxides, in a cell of 32 formula units, as a (101) film at -2% strain", "what_changes": "the host", "about": "These values are gathered from the members' own records, and the series may have further members that aren't given here. A pair of members is compared in the methods that have both. The methods disagree on it if two put it in opposite orders, each by more than any stated margin, and it's otherwise too close to tell if one is within that margin. Signs are counted likewise. A percentage is null where the mean size is within the margin. Agreement between methods doesn't show that they're right.", "quantities": [{"quantity": "the polar phase's static permittivity normal to the film", "methods_and_checks": ["DFT, for one domain at 0 K, from structures that the learned potential PET-MAD proposed. Each functional has its own relaxations. Against measurements, the static permittivity of stress-free cells in r²SCAN+rVV10 had errors of −31 to +145% (8 values) in HfO2 and its alloys and −11 to +27% (6 values) in ZrO2 and its alloys."], "members": [{"member": "Hf0.5Zr0.5O2", "r²SCAN+rVV10": 22.6, "r²SCAN": 23.4, "PBEsol": 23.7, "LDA": 22.1}, {"member": "HfO2", "r²SCAN+rVV10": 20.7, "r²SCAN": 21.4, "PBEsol": 21.8, "LDA": 20.5}, {"member": "ZrO2", "r²SCAN+rVV10": 24.8, "r²SCAN": 25.5, "PBEsol": 25.7, "LDA": 23.9}], "agreement": {"margin": 0.2, "all methods": {"on_each_member's_sign": {"agree": 3, "disagree": 0}, "on_each_pair's_order": {"agree": 3, "disagree": 0}}, "r²SCAN against r²SCAN+rVV10": {"on_each_member's_sign": {"agree": 3, "disagree": 0}, "on_each_pair's_order": {"agree": 3, "disagree": 0}, "mean_difference": 0.733, "mean_absolute_difference_as_percent_of_the_mean_size": 3.2, "mean_absolute_difference_in_changes_between_members_as_percent_of_their_mean_size": 2.4}, "PBEsol against r²SCAN+rVV10": {"on_each_member's_sign": {"agree": 3, "disagree": 0}, "on_each_pair's_order": {"agree": 3, "disagree": 0}, "mean_difference": 1.03, "mean_absolute_difference_as_percent_of_the_mean_size": 4.6, "mean_absolute_difference_in_changes_between_members_as_percent_of_their_mean_size": 4.9}, "LDA against r²SCAN+rVV10": {"on_each_member's_sign": {"agree": 3, "disagree": 0}, "on_each_pair's_order": {"agree": 3, "disagree": 0}, "mean_difference": -0.533, "mean_absolute_difference_as_percent_of_the_mean_size": 2.3, "mean_absolute_difference_in_changes_between_members_as_percent_of_their_mean_size": 17.1}}}, {"quantity": "the polar phase's e33, in C/m²", "methods_and_checks": ["DFT, for one domain at 0 K, from structures that the learned potential PET-MAD proposed. Each functional has its own relaxations. Signs are for an axis along the polarisation, as counted from the fluorite structure. This quantity wasn't checked against measurements in HfO2 or ZrO2."], "members": [{"member": "Hf0.5Zr0.5O2", "r²SCAN+rVV10": -1.83, "r²SCAN": -1.65, "PBEsol": -1.74, "LDA": -1.95}, {"member": "HfO2", "r²SCAN+rVV10": -1.66, "r²SCAN": -1.51, "PBEsol": -1.59, "LDA": -1.76}, {"member": "ZrO2", "r²SCAN+rVV10": -2.02, "r²SCAN": -1.81, "PBEsol": -1.91, "LDA": -2.18}], "agreement": {"margin": 0.015, "all methods": {"on_each_member's_sign": {"agree": 3, "disagree": 0}, "on_each_pair's_order": {"agree": 3, "disagree": 0}}, "r²SCAN against r²SCAN+rVV10": {"on_each_member's_sign": {"agree": 3, "disagree": 0}, "on_each_pair's_order": {"agree": 3, "disagree": 0}, "mean_difference": 0.18, "mean_absolute_difference_as_percent_of_the_mean_size": 9.8, "mean_absolute_difference_in_changes_between_members_as_percent_of_their_mean_size": 16.7}, "PBEsol against r²SCAN+rVV10": {"on_each_member's_sign": {"agree": 3, "disagree": 0}, "on_each_pair's_order": {"agree": 3, "disagree": 0}, "mean_difference": 0.09, "mean_absolute_difference_as_percent_of_the_mean_size": 4.9, "mean_absolute_difference_in_changes_between_members_as_percent_of_their_mean_size": 11.1}, "LDA against r²SCAN+rVV10": {"on_each_member's_sign": {"agree": 3, "disagree": 0}, "on_each_pair's_order": {"agree": 3, "disagree": 0}, "mean_difference": -0.127, "mean_absolute_difference_as_percent_of_the_mean_size": 6.9, "mean_absolute_difference_in_changes_between_members_as_percent_of_their_mean_size": 16.7}}}, {"quantity": "the polar phase's d33 with its plane clamped, in pm/V", "methods_and_checks": ["DFT, for one domain at 0 K, from structures that the learned potential PET-MAD proposed. Each functional has its own relaxations. Signs are for an axis along the polarisation, as counted from the fluorite structure. This quantity wasn't checked against measurements in HfO2 or ZrO2."], "members": [{"member": "Hf0.5Zr0.5O2", "r²SCAN+rVV10": -5.46, "r²SCAN": -6.26, "PBEsol": -5.54, "LDA": -4.72}, {"member": "HfO2", "r²SCAN+rVV10": -4.83, "r²SCAN": -5.6, "PBEsol": -4.99, "LDA": -4.19}, {"member": "ZrO2", "r²SCAN+rVV10": -6.07, "r²SCAN": -6.86, "PBEsol": -6.04, "LDA": -5.26}], "agreement": {"margin": 0.05, "all methods": {"on_each_member's_sign": {"agree": 3, "disagree": 0}, "on_each_pair's_order": {"agree": 3, "disagree": 0}}, "r²SCAN against r²SCAN+rVV10": {"on_each_member's_sign": {"agree": 3, "disagree": 0}, "on_each_pair's_order": {"agree": 3, "disagree": 0}, "mean_difference": -0.787, "mean_absolute_difference_as_percent_of_the_mean_size": 14.4, "mean_absolute_difference_in_changes_between_members_as_percent_of_their_mean_size": 2.4}, "PBEsol against r²SCAN+rVV10": {"on_each_member's_sign": {"agree": 3, "disagree": 0}, "on_each_pair's_order": {"agree": 3, "disagree": 0}, "mean_difference": -0.07, "mean_absolute_difference_as_percent_of_the_mean_size": 1.7, "mean_absolute_difference_in_changes_between_members_as_percent_of_their_mean_size": 15.3}, "LDA against r²SCAN+rVV10": {"on_each_member's_sign": {"agree": 3, "disagree": 0}, "on_each_pair's_order": {"agree": 3, "disagree": 0}, "mean_difference": 0.73, "mean_absolute_difference_as_percent_of_the_mean_size": 13.4, "mean_absolute_difference_in_changes_between_members_as_percent_of_their_mean_size": 13.7}}}, {"quantity": "the tetragonal phase's static permittivity normal to the film, with its fourfold axis at about 45° to the film's normal", "methods_and_checks": ["DFT, for one domain at 0 K, from structures that the learned potential PET-MAD proposed. Each functional has its own relaxations. Against measurements, the static permittivity of stress-free cells in r²SCAN+rVV10 had errors of −31 to +145% (8 values) in HfO2 and its alloys and −11 to +27% (6 values) in ZrO2 and its alloys."], "members": [{"member": "Hf0.5Zr0.5O2", "r²SCAN+rVV10": 43.7, "r²SCAN": 50.4, "PBEsol": 46.7, "LDA": 37.8}, {"member": "HfO2", "r²SCAN+rVV10": 51.0, "r²SCAN": 61.0, "PBEsol": 55.5, "LDA": 43.4}, {"member": "ZrO2", "r²SCAN+rVV10": 38.2, "r²SCAN": 42.2, "PBEsol": 40.6, "LDA": 34.1}], "agreement": {"margin": 0.4, "all methods": {"on_each_member's_sign": {"agree": 3, "disagree": 0}, "on_each_pair's_order": {"agree": 3, "disagree": 0}}, "r²SCAN against r²SCAN+rVV10": {"on_each_member's_sign": {"agree": 3, "disagree": 0}, "on_each_pair's_order": {"agree": 3, "disagree": 0}, "mean_difference": 6.9, "mean_absolute_difference_as_percent_of_the_mean_size": 15.6, "mean_absolute_difference_in_changes_between_members_as_percent_of_their_mean_size": 46.9}, "PBEsol against r²SCAN+rVV10": {"on_each_member's_sign": {"agree": 3, "disagree": 0}, "on_each_pair's_order": {"agree": 3, "disagree": 0}, "mean_difference": 3.3, "mean_absolute_difference_as_percent_of_the_mean_size": 7.4, "mean_absolute_difference_in_changes_between_members_as_percent_of_their_mean_size": 16.4}, "LDA against r²SCAN+rVV10": {"on_each_member's_sign": {"agree": 3, "disagree": 0}, "on_each_pair's_order": {"agree": 3, "disagree": 0}, "mean_difference": -5.87, "mean_absolute_difference_as_percent_of_the_mean_size": 13.2, "mean_absolute_difference_in_changes_between_members_as_percent_of_their_mean_size": 27.3}}}, {"quantity": "the monoclinic phase's static permittivity normal to the film, with its long axis (when stress-free) at about 45° to the film's normal, its twofold axis in the film's plane and the normal within its acute angle", "methods_and_checks": ["DFT, for one domain at 0 K, from structures that the learned potential PET-MAD proposed. Each functional has its own relaxations. Against measurements, the static permittivity of stress-free cells in r²SCAN+rVV10 had errors of −31 to +145% (8 values) in HfO2 and its alloys and −11 to +27% (6 values) in ZrO2 and its alloys."], "members": [{"member": "Hf0.5Zr0.5O2", "note": "In every method the monoclinic cell lies 33 to 36% of the way from the pure phase to the tetragonal phase, so its permittivity can be far from an undistorted one's.", "r²SCAN+rVV10": 23.1, "r²SCAN": 23.6, "PBEsol": 23.3, "LDA": 21.9}, {"member": "HfO2", "note": "In every method the monoclinic cell lies 31 to 33% of the way from the pure phase to the tetragonal phase, so its permittivity can be far from an undistorted one's.", "r²SCAN+rVV10": 21.6, "r²SCAN": 22.4, "PBEsol": 22.1, "LDA": 20.4}, {"member": "ZrO2", "note": "In every method the monoclinic cell lies 37 to 41% of the way from the pure phase to the tetragonal phase, so its permittivity can be far from an undistorted one's.", "r²SCAN+rVV10": 24.5, "r²SCAN": 24.5, "PBEsol": 24.5, "LDA": 23.7}], "agreement": {"margin": 0.2, "all methods": {"on_each_member's_sign": {"agree": 3, "disagree": 0}, "on_each_pair's_order": {"agree": 3, "disagree": 0}}, "r²SCAN against r²SCAN+rVV10": {"on_each_member's_sign": {"agree": 3, "disagree": 0}, "on_each_pair's_order": {"agree": 3, "disagree": 0}, "mean_difference": 0.433, "mean_absolute_difference_as_percent_of_the_mean_size": 1.9, "mean_absolute_difference_in_changes_between_members_as_percent_of_their_mean_size": 27.6}, "PBEsol against r²SCAN+rVV10": {"on_each_member's_sign": {"agree": 3, "disagree": 0}, "on_each_pair's_order": {"agree": 3, "disagree": 0}, "mean_difference": 0.233, "mean_absolute_difference_as_percent_of_the_mean_size": 1.0, "mean_absolute_difference_in_changes_between_members_as_percent_of_their_mean_size": 17.2}, "LDA against r²SCAN+rVV10": {"on_each_member's_sign": {"agree": 3, "disagree": 0}, "on_each_pair's_order": {"agree": 3, "disagree": 0}, "mean_difference": -1.07, "mean_absolute_difference_as_percent_of_the_mean_size": 4.6, "mean_absolute_difference_in_changes_between_members_as_percent_of_their_mean_size": 13.8}}}]}